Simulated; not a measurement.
{"formula": "GaN", "space_group": "F-43m", "property": "point defect", "of": {"defect": "interstitial N"}, "method": {"name": "HSE06 supercell at one k-point, with the atoms held where r²SCAN left them after a search in PBEsol, and corrected for its size", "program": "VASP 6.6.1, with our DFT code for the band gap and the permittivities, and pydefect 0.10.1 for the correction", "known_error": "This sort of defect wasn't checked systematically, but donors' levels deeper than 0.1 eV were 0.3 eV from measured ones on average, and anion vacancies' 0.5 eV."}, "notes": ["Each charge's spin was chosen in PBEsol, at a k-point that splits degenerate levels, so a higher one may be the true one. Only the nearest neighbours are listed, so longer bonds may be left out.", "The remaining notes are on the crystal's structure and ground state.", "The gap in r²SCAN is typically 20 to 30% too narrow, by our tests."], "caution": "Some of these results are doubtful; see the notes after them.", "structure": {"cell": {"a": 4.498}, "sites": [["Ga", "4a", 0, 0, 0], ["N", "4c", 0.25, 0.25, 0.25]], "relaxed_in": "r²SCAN", "starting_structure": "a calculated one from the Open Quantum Materials Database"}, "values": {"host_band_gap_eV": 3.0, "stable_charges": [2, 1, 0, -1], "transition_levels": [{"charges": "+2/+1", "above_valence_band_eV": 0.28, "below_conduction_band_eV": 2.72}, {"charges": "+1/0", "above_valence_band_eV": 2.37, "below_conduction_band_eV": 0.63}, {"charges": "0/-1", "above_valence_band_eV": 2.65, "below_conduction_band_eV": 0.35}]}, "ground_state": {"method": "r²SCAN", "program": "our DFT code", "energy_above_hull_meV_per_atom": 7, "magnetic_order": "none"}, "repeats": [{"of": "the study of a defect in HSE06", "report": ["Our DFT code repeated one HSE06 run for each charge that counts, on the structure that was picked from VASP's runs, with its own PAW files. Counting from the valence-band top, it has (+2/+1) at 0.30 eV (0.28 eV); (+1/0) at 2.37 eV (2.37 eV); (0/−1) at 2.64 eV (2.65 eV). VASP's values are in brackets. The gap, the step from the supercell's k-point to the true valence-band top and the permittivity weren't repeated. Our DFT code's orbitals weren't examined, so VASP's runs decide which states count."], "run_times": {"this_calculation": ["Our DFT code, HSE06 single point, 6 runs (1 k-point): from 29 s (55 atoms, charged cell) to 76 s (55 atoms, spin-polarised, charged cell) on 16 vCPUs (AMD EPYC), summing to 4.7 min.", "pydefect, finite-size charge corrections, 4 runs: 2 to 3 s each on 4 vCPUs (Intel Xeon), summing to 9 s.", "Our DFT code, r²SCAN single point with band energies (2 atoms, 9×9×9 k-mesh, bands at 26 k-points): 4 s on 4 vCPUs (AMD EPYC).", "Together these used 77 vCPU-minutes."]}}], "notes_on_the_results": {"notes": ["Charges from +3 to −3 were calculated, in a supercell of 54 atoms whose images lie 9.5 Å apart. There, at one mean-value k-point, away from Γ, VASP relaxed 28 defect structures with PBEsol, and then, with r²SCAN, the best at each charge that the defect held. A relaxation stops, often at its first step in the second functional, once it is predicted to gain under 4 meV more in the first or 8 meV in the second, and that gain is counted. One that runs out of steps may have up to 50 meV left. The size correction (after Kumagai and Oba) uses a static permittivity of 9.9.", "VASP then ran HSE06 on five of the defect's structures and on the perfect cell, with the atoms held. Those are the states that were stable in r²SCAN or might become so, and the hybrid hasn't tested any other charge. The valence-band top is the perfect cell's highest level, moved by r²SCAN's step from its k-point to the true top, and the gap of 3.0 eV is HSE06's by our DFT code.", "As the Fermi level rises through the gap, the defect's charge goes from +2 to +1, then 0, then −1. (+2/+1) lies 0.28 eV above the valence-band top and 2.72 eV below the conduction-band bottom. (+1/0) lies 2.37 eV above the valence-band top and 0.63 eV below the conduction-band bottom. (0/−1) lies 2.65 eV above the valence-band top and 0.35 eV below the conduction-band bottom.", "Counting from the valence-band top, the study from r²SCAN's energies, in the same gap, has (+2/+1) at 0.34 eV; (+1/0) at 2.36 eV; (0/−1) at 2.57 eV.", "At a charge of −1, it has 1 N at 1.53 Å and 1 Ga at 1.79 Å, and one N atom has moved 0.8 Å away from it. At a charge of 0, with one unpaired electron and 84% of the atoms' spin on two N, it has 1 N at 1.40 Å, and one N atom has moved 0.7 Å away from it. At a charge of +1, with two unpaired electrons and 74% of the atoms' spin on two N, it has 1 N at 1.29 Å. At a charge of +2, with one unpaired electron and 76% of the atoms' spin on two N, it has 1 N at 1.21 Å.", "At a charge of +3, HSE06 leaves a force of 2.3 eV/Å, net of any in the perfect cell, on an atom of a localised state that misses being stable by 0.42 eV, so that state might gain up to some tenths of an eV by relaxing.", "That near the valence-band top, and at so high a charge, (+2/+1) may not lie in the gap at all, given the error of the correction for the cell's size.", "HSE06 often makes so wide a gap too narrow, by a few tenths of an eV or, in the widest, by over 2 eV, so levels may lie further from one edge or both than is given, and one just inside the true gap may be missed.", "The remaining notes are on the crystal's structure and ground state.", "The crystal lies 7 meV per atom above another structure of this formula, one from the Materials Project in space group P6_3mc."]}, "run_times": {"this_property": ["Our DFT code, r²SCAN single point (2 atoms, 7×7×7 k-mesh): 3 s on 4 vCPUs (Intel Xeon 6975P-C).", "Our DFT code, HSE06 single point (2 atoms, 7×7×7 k-mesh): 2 s on 16 vCPUs (AMD EPYC).", "Our DFT code, r²SCAN single point with band energies (2 atoms, 9×9×9 k-mesh, bands at 4 k-points): 5 s on 4 vCPUs (AMD EPYC).", "Our DFT code, r²SCAN DFPT Γ-point phonons, permittivity and Born charges with their ground state (2 atoms, 9×9×9 k-mesh, 9×9×9 k-mesh for the density and further k-points of its own for the field's response): 14 s on 4 vCPUs (Intel Xeon Platinum 8124M).", "pydefect, finite-size charge corrections, 36 runs: 1 to 4 s each on 4 vCPUs (AMD EPYC), summing to 83 s.", "Its runs, timed or not, include those on the perfect crystal, and the semilocal search for the defect's structures."]}}